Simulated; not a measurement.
{"material": "Sn on ZnSe(001)", "family": "semiconductors under one contact", "design": {"semiconductor": "ZnSe", "face": "(001)", "contact": "Sn"}, "name": "Sn on ZnSe(001)", "semiconductor": "ZnSe", "semiconductor_face": "(001)", "contact": "Sn", "contact_structure": "white tin", "contact_space_group": "I4_1/amd", "spin": "none, so any magnetic order is left out", "terminating_element": null, "segregated_element": null, "method": "Periodic cells of alternating semiconductor and contact, each with two interfaces and its own orientation of the contact, which takes the strain. The learned potential PET-MAD chose each cell's endings and arrangement. Our DFT code then relaxed all but the semiconductor's middle in r²SCAN (PAW, 480 eV). A barrier joins r²SCAN's Fermi level to the bulk's HSE06 band edges through the electrostatic potential in that middle, with spin–orbit coupling in the valence edge. It and the interface energy are means of the cell's two interfaces. The interface energy is against the bulk semiconductor and the strained contact, whose strain energy is the learned potential's, at the chemical potentials given, which are in the middle of any range that is left free, and against the pure element for any added atoms. That with no reservoir has each cell at the potentials that favour it least, of those that the two crystals allow. A relaxation has settled once its forces are under 0.12 eV/Å and the next step promises under 0.03 eV, or once they are under 0.35 eV/Å and two steps have gained under 0.03 eV.", "check_against_measurements": {"summary": "The calculated electron barriers were compared with 84 published values, for cleanly laid metals and a few silicides on 16 semiconductors, and their difference between two semiconductors under one contact was 0.42 eV off (root mean square), or 0.38 eV without two partly finished cases. Diamond, SiC, GaN and ZnO were then set aside, as their barriers had been 0.6 to 1.2 eV off in separate checks of changing the contact, and on the other eleven it was 0.30 eV off, against 0.58 eV for predicting none, with barriers that were 0.16 eV too low on average, and nearly 0.4 eV on ZnS, ZnTe and CdTe. The difference between two contacts on one III–V crystal was worse than predicting none, and so was that between two nitrides or other such compounds on Si or Ge. On Ge, counting a later comparison, six of the seven contacts that were calculated under 0.35 eV measure 0.49 to 0.60. The ordered alloys, InAs, GaSb, AlSb, AlP, BP, BAs, BeTe, CdSe, the polar faces of CdS, compound contacts on any of these but Si and Ge, hole barriers, interface energies and the effect of changing the face are unchecked.", "properties": {"electron barrier": {"bar": "missed, with an error in a change of 0.42 eV, against a bar of 0.40 and 1.50 for predicting no change, once two partly finished cases are counted", "least_change_taken_as_resolved": "0.45 eV"}}, "failed": {"a barrier's change between two contacts on one III–V crystal": "an error in a change of 0.22 eV, against a bar of 0.40 and 0.17 for predicting no change", "a barrier's change between two nitrides or other such compounds on Si or Ge": "an error in a change of 0.36 eV, against a bar of 0.40 and 0.26 for predicting no change"}}, "notes": ["every interface is clean and at 0 K; the search lets the outer 3 to 4 Å of each crystal mix, which for a reactive metal can take up most or all of the contact, as that may be only 11 Å thick", "the search is short and can miss the lowest arrangement, and the barriers have no image lowering or band bending", "the k-mesh is shifted to leave out the zone's centre, so states at a band's very edge aren't sampled; a negative barrier means that the Fermi level lies in the band, and its size is rough", "VASP supplied the band edges' small steps from the k-mesh to the true extrema, and the spin–orbit shift"], "caution": "Some of these results are doubtful; see the notes after them.", "electron_barrier_eV": 0.86, "hole_barrier_eV": 1.43, "hse06_band_gap_eV": 2.29, "interface_energy_J_per_m2": 0.42, "interface_energy_with_no_reservoir_J_per_m2": 0.84, "values_are": "means over the cells", "cells_without_a_result": 0, "barrier_standard_error_eV": 0.1, "barrier_standard_error_is": "from the 0.14 eV by which such a contact's cells usually scatter", "chemical_potentials_against_the_elements_eV": {"Zn": -0.85, "Se": -0.85, "Sn": 0.0}, "cells": [{"contact_face": "(110)", "contact_strains_percent": [0.6, -3.7], "area_angstrom2": 64.2, "formula": "Se36Sn39Zn32", "electron_barrier_eV": 0.83, "hole_barrier_eV": 1.46, "interface_energy_J_per_m2": 0.42, "rough_electron_barriers_at_the_semiconductors_upper_and_lower_faces_from_the_field_in_its_middle_eV": [0.89, 0.77], "k_mesh": [4, 4, 1], "largest_force_eV_per_angstrom": 0.079, "relaxation_settled": true, "thickest_mixed_layer_angstrom": 0.0, "contact_atoms": 39, "contact_atoms_over_3.6_angstrom_from_the_semiconductors": 31, "structure_from_the_learned_potential": {"lattice_angstrom": [[-8.015, 0.0, 0.0], [-4.007, -8.015, 0.0], [3.253, 1.161, 41.645]], "species": ["Sn", "Sn", "Sn", "Sn", "Sn", "Sn", "Sn", "Sn", "Sn", "Se", "Se", "Se", "Se", "Zn", "Zn", "Zn", "Zn", "Se", "Se", "Se", "Se", "Zn", "Zn", "Zn", "Zn", "Se", "Se", "Se", "Se", "Zn", "Zn", "Zn", "Zn", "Se", "Se", "Se", "Se", "Zn", "Zn", "Zn", "Zn", "Se", "Se", "Se", "Se", "Zn", "Zn", "Zn", "Zn", "Se", "Se", "Se", "Se", "Zn", "Zn", "Zn", "Zn", "Se", "Se", "Se", "Se", "Zn", "Zn", "Zn", "Zn", "Se", "Se", "Se", "Se", "Zn", "Zn", "Zn", "Zn", "Se", "Se", "Se", "Se", "Sn", "Sn", "Sn", "Sn", "Sn", "Sn", "Sn", "Sn", "Sn", "Sn", "Sn", "Sn", "Sn", "Sn", "Sn", "Sn", "Sn", "Sn", "Sn", "Sn", "Sn", "Sn", "Sn", "Sn", "Sn", "Sn", "Sn", "Sn", "Sn", "Sn"], "cartesian_positions_angstrom": [[-2.205, -1.556, -15.666], [-6.117, -2.618, -15.676], [-6.202, -5.967, -15.584], [-1.864, -4.472, -14.988], [-10.055, -7.548, -15.127], [-7.482, -4.061, -13.18], [-7.54, -7.935, -13.357], [-4.424, -4.045, -13.22], [-4.486, -7.961, -13.258], [-8.005, -1.967, -11.387], [-4.003, -1.991, -11.406], [-4.027, -6.021, -11.315], [-7.989, -6.028, -11.294], [-2.009, -2.034, -9.954], [-5.993, -1.967, -9.947], [-10.005, -6.009, -9.905], [-6.019, -6.014, -9.863], [-6.008, -3.974, -8.522], [-1.999, -0.034, -8.514], [-2.005, -4.004, -8.514], [-6.008, 0.003, -8.508], [-8.009, -4.0, -7.084], [-3.999, -0.003, -7.078], [-4.011, -3.999, -7.08], [-0.0, -0.007, -7.077], [-4.009, -6.01, -5.683], [-8.013, -6.008, -5.683], [-8.014, -2.006, -5.672], [-4.007, -2.002, -5.672], [-6.011, -2.004, -4.25], [-2.004, -2.004, -4.25], [-6.011, -6.011, -4.25], [-10.018, -6.011, -4.25], [-6.011, 0.0, -2.834], [-2.004, 0.0, -2.834], [-6.011, -4.007, -2.834], [-10.018, -4.007, -2.834], [-4.007, -4.007, -1.417], [-8.014, -4.007, -1.417], [0.0, 0.0, -1.417], [-4.007, 0.0, -1.417], [-4.007, -2.004, 0.0], [-8.014, -2.004, 0.0], [-4.007, -6.011, 0.0], [-8.014, -6.011, 0.0], [-10.018, -6.011, 1.417], [-6.011, -6.011, 1.417], [-6.011, -2.004, 1.417], [-2.004, -2.004, 1.417], [-10.018, -4.007, 2.834], [-6.011, -4.007, 2.834], [-6.011, 0.0, 2.834], [-2.004, 0.0, 2.834], [-4.007, 0.0, 4.25], [0.0, 0.0, 4.25], [-4.007, -4.007, 4.25], [-8.014, -4.007, 4.25], [-8.024, -6.014, 5.671], [-4.004, -6.014, 5.669], [-4.019, -1.998, 5.676], [-8.01, -2.0, 5.675], [-2.006, -1.996, 7.068], [-6.013, -6.017, 7.062], [-10.022, -6.028, 7.091], [-6.016, -1.987, 7.103], [-6.015, -4.024, 8.489], [-2.016, -4.0, 8.483], [-6.006, -8.009, 8.505], [-10.026, -8.008, 8.561], [-8.025, -4.024, 9.876], [-4.015, -4.03, 9.895], [-7.976, -7.984, 9.937], [-4.048, -7.962, 9.966], [-7.987, -2.028, 11.316], [-8.099, -5.988, 11.367], [-3.952, -5.968, 11.41], [-4.03, -2.021, 11.322], [-6.073, -5.287, 13.076], [-2.009, -2.812, 13.051], [-6.012, -1.828, 13.352], [-10.006, -6.693, 13.528], [-1.967, -0.058, 14.039], [-4.152, -3.329, 15.752], [-8.291, -4.949, 15.637], [-8.137, -1.818, 15.81], [-4.136, -6.453, 15.792], [-4.163, -0.157, 15.874], [-10.429, -8.052, 17.739], [-6.408, -6.406, 17.718], [-2.245, -4.819, 17.852], [-6.244, -3.27, 17.853], [-2.31, -1.659, 17.806], [-4.457, -8.134, 19.955], [-8.447, -6.579, 19.967], [-4.445, -4.989, 19.906], [-8.435, -3.351, 19.933], [-4.407, -1.736, 19.938], [-6.59, -1.618, 21.975], [-6.546, -8.077, 22.07], [-10.595, -6.402, 22.052], [-6.618, -4.872, 22.031], [-2.659, -3.288, 21.963], [-8.73, -1.902, 24.036], [-8.78, -8.133, 24.071], [-4.716, -6.575, 24.199], [-8.629, -5.003, 24.286], [-4.754, -3.328, 24.144]]}, "structure_relaxed_in_r2scan": {"lattice_angstrom": [[-8.015, 0.0, 0.0], [-4.007, -8.015, 0.0], [3.205, 1.14, 41.662]], "species": ["Sn", "Sn", "Sn", "Sn", "Sn", "Sn", "Sn", "Sn", "Sn", "Se", "Se", "Se", "Se", "Zn", "Zn", "Zn", "Zn", "Se", "Se", "Se", "Se", "Zn", "Zn", "Zn", "Zn", "Se", "Se", "Se", "Se", "Zn", "Zn", "Zn", "Zn", "Se", "Se", "Se", "Se", "Zn", "Zn", "Zn", "Zn", "Se", "Se", "Se", "Se", "Zn", "Zn", "Zn", "Zn", "Se", "Se", "Se", "Se", "Zn", "Zn", "Zn", "Zn", "Se", "Se", "Se", "Se", "Zn", "Zn", "Zn", "Zn", "Se", "Se", "Se", "Se", "Zn", "Zn", "Zn", "Zn", "Se", "Se", "Se", "Se", "Sn", "Sn", "Sn", "Sn", "Sn", "Sn", "Sn", "Sn", "Sn", "Sn", "Sn", "Sn", "Sn", "Sn", "Sn", "Sn", "Sn", "Sn", "Sn", "Sn", "Sn", "Sn", "Sn", "Sn", "Sn", "Sn", "Sn", "Sn", "Sn", "Sn"], "cartesian_positions_angstrom": [[-2.253, -1.671, -15.655], [-6.118, -2.684, -15.681], [-6.212, -5.921, -15.61], [-1.822, -4.522, -14.987], [-10.068, -7.56, -15.184], [-7.445, -4.082, -13.128], [-7.485, -7.943, -13.413], [-4.456, -4.019, -13.203], [-4.47, -7.959, -13.242], [-8.02, -1.956, -11.37], [-4.007, -1.958, -11.406], [-4.02, -6.028, -11.298], [-8.007, -6.042, -11.268], [-2.024, -2.025, -9.957], [-5.992, -1.945, -9.959], [-10.011, -6.0, -9.898], [-6.022, -6.014, -9.871], [-6.008, -3.964, -8.52], [-2.002, -0.029, -8.495], [-2.011, -3.992, -8.497], [-6.01, 0.01, -8.485], [-8.006, -3.996, -7.096], [-4.0, 0.001, -7.079], [-4.019, -3.993, -7.086], [-0.005, -0.006, -7.079], [-4.01, -6.005, -5.672], [-8.013, -6.002, -5.672], [-8.014, -2.005, -5.66], [-4.008, -1.999, -5.658], [-6.011, -2.004, -4.25], [-2.004, -2.004, -4.25], [-6.011, -6.011, -4.25], [-10.018, -6.011, -4.25], [-6.011, 0.0, -2.834], [-2.004, 0.0, -2.834], [-6.011, -4.007, -2.834], [-10.018, -4.007, -2.834], [-4.007, -4.007, -1.417], [-8.014, -4.007, -1.417], [0.0, 0.0, -1.417], [-4.007, 0.0, -1.417], [-4.007, -2.004, 0.0], [-8.014, -2.004, 0.0], [-4.007, -6.011, 0.0], [-8.014, -6.011, 0.0], [-10.018, -6.011, 1.417], [-6.011, -6.011, 1.417], [-6.011, -2.004, 1.417], [-2.004, -2.004, 1.417], [-10.018, -4.007, 2.834], [-6.011, -4.007, 2.834], [-6.011, 0.0, 2.834], [-2.004, 0.0, 2.834], [-4.007, 0.0, 4.25], [0.0, 0.0, 4.25], [-4.007, -4.007, 4.25], [-8.014, -4.007, 4.25], [-8.024, -6.013, 5.661], [-4.002, -6.013, 5.66], [-4.018, -1.996, 5.668], [-8.008, -1.998, 5.666], [-2.005, -1.99, 7.069], [-6.013, -6.009, 7.061], [-10.021, -6.024, 7.093], [-6.015, -1.977, 7.108], [-6.012, -4.016, 8.472], [-2.014, -3.993, 8.468], [-6.001, -8.0, 8.49], [-10.03, -7.997, 8.55], [-8.023, -4.014, 9.868], [-4.013, -4.027, 9.89], [-7.972, -7.958, 9.929], [-4.052, -7.934, 9.976], [-7.983, -2.012, 11.29], [-8.108, -5.966, 11.339], [-3.936, -5.938, 11.404], [-4.038, -2.001, 11.284], [-6.069, -5.294, 13.043], [-2.012, -2.743, 13.027], [-5.994, -1.926, 13.348], [-9.946, -6.736, 13.624], [-1.894, -0.028, 14.108], [-4.145, -3.301, 15.8], [-8.278, -4.945, 15.637], [-8.049, -1.862, 15.818], [-4.086, -6.396, 15.808], [-4.123, -0.139, 15.878], [-10.429, -8.076, 17.746], [-6.403, -6.387, 17.716], [-2.236, -4.842, 17.849], [-6.219, -3.304, 17.904], [-2.266, -1.724, 17.796], [-4.485, -8.145, 19.944], [-8.457, -6.603, 19.938], [-4.441, -5.022, 19.927], [-8.42, -3.361, 19.982], [-4.423, -1.726, 19.901], [-6.611, -1.619, 21.957], [-6.53, -8.071, 22.122], [-10.606, -6.404, 22.038], [-6.594, -4.915, 22.114], [-2.742, -3.291, 21.96], [-8.782, -1.916, 23.992], [-8.828, -8.182, 24.097], [-4.693, -6.59, 24.21], [-8.681, -5.045, 24.275], [-4.839, -3.347, 24.111]]}}, {"contact_face": "(100)", "contact_strains_percent": [4.3, -1.4], "area_angstrom2": 96.3, "formula": "Se54Sn41Zn48", "electron_barrier_eV": 0.89, "hole_barrier_eV": 1.4, "interface_energy_J_per_m2": 0.42, "rough_electron_barriers_at_the_semiconductors_upper_and_lower_faces_from_the_field_in_its_middle_eV": [0.97, 0.81], "k_mesh": [4, 4, 1], "largest_force_eV_per_angstrom": 0.059, "relaxation_settled": true, "thickest_mixed_layer_angstrom": 0.0, "contact_atoms": 41, "contact_atoms_over_3.6_angstrom_from_the_semiconductors": 30, "structure_from_the_learned_potential": {"lattice_angstrom": [[4.007, 8.015, 0.0], [-8.015, 8.015, 0.0], [-5.421, 1.71, 37.656]], "species": ["Sn", "Sn", "Sn", "Sn", "Sn", "Sn", "Sn", "Sn", "Sn", "Sn", "Sn", "Sn", "Sn", "Sn", "Sn", "Se", "Se", "Se", "Se", "Se", "Se", "Zn", "Zn", "Zn", "Zn", "Zn", "Zn", "Se", "Se", "Se", "Se", "Se", "Se", "Zn", "Zn", "Zn", "Zn", "Zn", "Zn", "Se", "Se", "Se", "Se", "Se", "Se", "Zn", "Zn", "Zn", "Zn", "Zn", "Zn", "Se", "Se", "Se", "Se", "Se", "Se", "Zn", "Zn", "Zn", "Zn", "Zn", "Zn", "Se", "Se", "Se", "Se", "Se", "Se", "Zn", "Zn", "Zn", "Zn", "Zn", "Zn", "Se", "Se", "Se", "Se", "Se", "Se", "Zn", "Zn", "Zn", "Zn", "Zn", "Zn", "Se", "Se", "Se", "Se", "Se", "Se", "Zn", "Zn", "Zn", "Zn", "Zn", "Zn", "Se", "Se", "Se", "Se", "Se", "Se", "Zn", "Zn", "Zn", "Zn", "Zn", "Zn", "Se", "Se", "Se", "Se", "Se", "Se", "Sn", "Sn", "Sn", "Sn", "Sn", "Sn", "Sn", "Sn", "Sn", "Sn", "Sn", "Sn", "Sn", "Sn", "Sn", "Sn", "Sn", "Sn", "Sn", "Sn", "Sn", "Sn", "Sn", "Sn", "Sn", "Sn"], "cartesian_positions_angstrom": [[-4.855, 10.369, -15.826], [1.471, 9.241, -16.468], [2.537, 5.288, -16.137], [-3.211, 4.145, -15.671], [-3.791, 7.13, -15.543], [-0.404, 5.056, -15.883], [-7.68, 9.355, -15.753], [-2.785, 14.41, -15.721], [-1.85, 10.771, -15.925], [-0.881, 7.96, -15.218], [0.957, 3.878, -13.468], [-4.982, 7.931, -12.913], [-3.982, 12.067, -13.191], [3.833, 8.049, -12.94], [0.731, 8.049, -12.816], [-4.076, 5.864, -11.48], [0.041, 10.187, -11.452], [0.05, 5.902, -11.397], [0.014, 2.151, -11.298], [-3.986, 9.978, -11.322], [-4.039, 13.999, -11.157], [-2.093, 6.058, -10.049], [-2.083, 2.079, -9.917], [-1.879, 9.952, -9.967], [-5.988, 10.017, -9.873], [-5.897, 5.979, -9.889], [1.917, 6.001, -9.819], [-2.011, 4.082, -8.533], [-1.99, 7.989, -8.538], [1.996, 8.062, -8.513], [-1.994, 11.967, -8.522], [-6.0, 7.998, -8.498], [1.998, 3.991, -8.451], [4.004, 8.016, -7.086], [-4.003, 4.011, -7.09], [-3.988, 8.013, -7.091], [0.0, 8.02, -7.085], [-3.981, 12.012, -7.072], [-0.032, 4.014, -7.069], [-0.006, 2.003, -5.673], [-0.001, 6.02, -5.669], [-0.0, 10.023, -5.674], [-4.008, 6.012, -5.675], [-4.003, 10.008, -5.67], [-4.005, 14.024, -5.677], [-6.011, 6.011, -4.25], [-6.011, 10.018, -4.25], [2.004, 6.011, -4.25], [-2.004, 2.004, -4.25], [-2.004, 6.011, -4.25], [-2.004, 10.018, -4.25], [-6.011, 8.014, -2.834], [-6.011, 12.022, -2.834], [2.004, 8.014, -2.834], [-2.004, 4.007, -2.834], [-2.004, 8.014, -2.834], [-2.004, 12.022, -2.834], [-4.007, 4.007, -1.417], [-4.007, 8.014, -1.417], [-4.007, 12.022, -1.417], [-8.014, 8.014, -1.417], [0.0, 4.007, -1.417], [0.0, 8.014, -1.417], [-4.007, 6.011, 0.0], [-4.007, 10.018, 0.0], [-4.007, 14.025, 0.0], [0.0, 2.004, 0.0], [0.0, 6.011, 0.0], [0.0, 10.018, 0.0], [-2.004, 2.004, 1.417], [-2.004, 6.011, 1.417], [-2.004, 10.018, 1.417], [-6.011, 6.011, 1.417], [-6.011, 10.018, 1.417], [2.004, 6.011, 1.417], [-2.004, 4.007, 2.834], [-2.004, 8.014, 2.834], [-2.004, 12.022, 2.834], [-6.011, 8.014, 2.834], [-6.011, 12.022, 2.834], [2.004, 8.014, 2.834], [-8.014, 8.014, 4.25], [0.0, 4.007, 4.25], [0.0, 8.014, 4.25], [-4.007, 4.007, 4.25], [-4.007, 8.014, 4.25], [-4.007, 12.022, 4.25], [0.001, 2.008, 5.672], [0.009, 6.008, 5.672], [-0.01, 10.021, 5.674], [-4.013, 6.006, 5.667], [-4.007, 10.025, 5.671], [-4.01, 14.02, 5.669], [-2.002, 6.01, 7.065], [-2.009, 2.006, 7.073], [-6.007, 10.03, 7.088], [-2.011, 14.012, 7.084], [2.01, 5.99, 7.094], [-2.011, 10.043, 7.096], [2.035, 8.014, 8.487], [-2.049, 8.011, 8.481], [-6.004, 8.01, 8.474], [-2.003, 4.013, 8.508], [-6.008, 12.017, 8.544], [-2.012, 12.032, 8.548], [-0.014, 8.008, 9.784], [-7.974, 8.049, 9.922], [-0.02, 3.927, 9.935], [-3.985, 4.138, 9.928], [-4.039, 7.989, 9.948], [-4.013, 12.017, 10.014], [0.012, 9.999, 11.238], [-0.058, 6.049, 11.289], [-3.873, 14.084, 11.355], [-4.154, 9.965, 11.364], [0.178, 1.997, 11.401], [-4.181, 6.029, 11.432], [2.087, 6.497, 12.939], [2.104, 9.544, 12.916], [-2.091, 9.505, 12.953], [-2.156, 6.344, 13.107], [-2.578, 12.25, 14.023], [-5.695, 11.797, 14.211], [-2.14, 3.734, 14.907], [-2.904, 7.352, 16.401], [-4.697, 14.128, 16.171], [2.702, 9.162, 16.507], [-3.74, 10.206, 16.116], [0.048, 7.673, 16.31], [-5.618, 6.116, 16.245], [-6.521, 8.862, 15.377], [0.359, 4.66, 16.295], [-0.706, 11.132, 16.294], [-1.739, 2.157, 19.394], [-2.43, 5.358, 18.926], [-3.454, 8.614, 19.118], [-4.171, 11.985, 18.436], [-4.793, 14.994, 19.222], [-6.382, 8.561, 18.4], [0.942, 3.439, 18.921], [0.253, 6.75, 19.199], [-0.664, 9.765, 19.04], [-1.394, 12.929, 19.103]]}, "structure_relaxed_in_r2scan": {"lattice_angstrom": [[4.007, 8.015, 0.0], [-8.015, 8.015, 0.0], [-5.428, 1.749, 37.639]], "species": ["Sn", "Sn", "Sn", "Sn", "Sn", "Sn", "Sn", "Sn", "Sn", "Sn", "Sn", "Sn", "Sn", "Sn", "Sn", "Se", "Se", "Se", "Se", "Se", "Se", "Zn", "Zn", "Zn", "Zn", "Zn", "Zn", "Se", "Se", "Se", "Se", "Se", "Se", "Zn", "Zn", "Zn", "Zn", "Zn", "Zn", "Se", "Se", "Se", "Se", "Se", "Se", "Zn", "Zn", "Zn", "Zn", "Zn", "Zn", "Se", "Se", "Se", "Se", "Se", "Se", "Zn", "Zn", "Zn", "Zn", "Zn", "Zn", "Se", "Se", "Se", "Se", "Se", "Se", "Zn", "Zn", "Zn", "Zn", "Zn", "Zn", "Se", "Se", "Se", "Se", "Se", "Se", "Zn", "Zn", "Zn", "Zn", "Zn", "Zn", "Se", "Se", "Se", "Se", "Se", "Se", "Zn", "Zn", "Zn", "Zn", "Zn", "Zn", "Se", "Se", "Se", "Se", "Se", "Se", "Zn", "Zn", "Zn", "Zn", "Zn", "Zn", "Se", "Se", "Se", "Se", "Se", "Se", "Sn", "Sn", "Sn", "Sn", "Sn", "Sn", "Sn", "Sn", "Sn", "Sn", "Sn", "Sn", "Sn", "Sn", "Sn", "Sn", "Sn", "Sn", "Sn", "Sn", "Sn", "Sn", "Sn", "Sn", "Sn", "Sn"], "cartesian_positions_angstrom": [[-4.826, 10.422, -15.968], [1.483, 9.274, -16.407], [2.544, 5.359, -16.069], [-3.202, 4.171, -15.446], [-3.782, 7.127, -15.452], [-0.417, 5.12, -15.866], [-7.635, 9.355, -15.808], [-2.714, 14.41, -15.936], [-1.837, 10.795, -15.814], [-0.91, 8.03, -15.171], [0.928, 3.918, -13.405], [-4.974, 7.919, -12.851], [-4.025, 12.02, -13.188], [3.884, 7.999, -12.982], [0.756, 8.056, -12.807], [-4.071, 5.837, -11.462], [0.03, 10.192, -11.449], [0.022, 5.903, -11.384], [-0.003, 2.118, -11.322], [-3.988, 9.971, -11.312], [-4.041, 13.976, -11.154], [-2.11, 6.052, -10.035], [-2.1, 2.075, -9.924], [-1.874, 9.954, -9.961], [-6.012, 10.011, -9.886], [-5.902, 5.964, -9.886], [1.912, 5.998, -9.826], [-2.01, 4.07, -8.524], [-1.993, 7.987, -8.529], [1.994, 8.06, -8.51], [-1.995, 11.96, -8.507], [-6.006, 7.995, -8.498], [1.992, 3.984, -8.454], [4.002, 8.012, -7.09], [-4.003, 4.007, -7.089], [-3.996, 8.014, -7.093], [-0.001, 8.017, -7.085], [-3.989, 12.009, -7.076], [-0.031, 4.008, -7.072], [-0.006, 1.999, -5.669], [-0.0, 6.016, -5.667], [-0.0, 10.019, -5.669], [-4.007, 6.011, -5.672], [-4.004, 10.008, -5.666], [-4.007, 14.022, -5.675], [-6.011, 6.011, -4.25], [-6.011, 10.018, -4.25], [2.004, 6.011, -4.25], [-2.004, 2.004, -4.25], [-2.004, 6.011, -4.25], [-2.004, 10.018, -4.25], [-6.011, 8.014, -2.834], [-6.011, 12.022, -2.834], [2.004, 8.014, -2.834], [-2.004, 4.007, -2.834], [-2.004, 8.014, -2.834], [-2.004, 12.022, -2.834], [-4.007, 4.007, -1.417], [-4.007, 8.014, -1.417], [-4.007, 12.022, -1.417], [-8.014, 8.014, -1.417], [0.0, 4.007, -1.417], [0.0, 8.014, -1.417], [-4.007, 6.011, 0.0], [-4.007, 10.018, 0.0], [-4.007, 14.025, 0.0], [0.0, 2.004, 0.0], [0.0, 6.011, 0.0], [0.0, 10.018, 0.0], [-2.004, 2.004, 1.417], [-2.004, 6.011, 1.417], [-2.004, 10.018, 1.417], [-6.011, 6.011, 1.417], [-6.011, 10.018, 1.417], [2.004, 6.011, 1.417], [-2.004, 4.007, 2.834], [-2.004, 8.014, 2.834], [-2.004, 12.022, 2.834], [-6.011, 8.014, 2.834], [-6.011, 12.022, 2.834], [2.004, 8.014, 2.834], [-8.014, 8.014, 4.25], [0.0, 4.007, 4.25], [0.0, 8.014, 4.25], [-4.007, 4.007, 4.25], [-4.007, 8.014, 4.25], [-4.007, 12.022, 4.25], [-0.001, 2.006, 5.671], [0.008, 6.008, 5.668], [-0.012, 10.018, 5.673], [-4.017, 6.004, 5.662], [-4.008, 10.023, 5.668], [-4.014, 14.019, 5.663], [-2.005, 6.006, 7.064], [-2.012, 1.995, 7.081], [-6.008, 10.022, 7.094], [-2.017, 14.004, 7.088], [2.009, 5.988, 7.098], [-2.015, 10.032, 7.105], [2.034, 8.004, 8.497], [-2.054, 7.998, 8.48], [-6.008, 8.0, 8.475], [-2.013, 4.009, 8.5], [-6.014, 12.011, 8.535], [-2.015, 12.027, 8.542], [-0.021, 7.987, 9.799], [-7.969, 8.04, 9.939], [-0.031, 3.912, 9.928], [-3.99, 4.151, 9.934], [-4.045, 7.955, 9.96], [-4.02, 11.999, 10.002], [-0.015, 10.002, 11.226], [-0.05, 6.021, 11.294], [-3.9, 14.052, 11.371], [-4.149, 9.949, 11.35], [0.165, 1.992, 11.4], [-4.176, 6.016, 11.462], [2.062, 6.433, 13.022], [2.071, 9.486, 12.887], [-2.096, 9.564, 12.981], [-2.113, 6.35, 13.12], [-2.672, 12.444, 13.868], [-5.669, 11.482, 14.07], [-2.108, 3.641, 14.912], [-2.875, 7.378, 16.391], [-4.692, 14.074, 16.103], [2.626, 9.127, 16.527], [-3.602, 10.247, 16.111], [0.086, 7.551, 16.0], [-5.591, 6.182, 16.199], [-6.613, 8.9, 15.423], [0.455, 4.6, 16.169], [-0.741, 11.302, 16.271], [-1.676, 2.064, 19.423], [-2.428, 5.521, 18.878], [-3.412, 8.684, 19.104], [-4.163, 12.009, 18.432], [-4.744, 14.973, 19.335], [-6.364, 8.653, 18.461], [0.901, 3.575, 18.935], [0.28, 6.867, 18.94], [-0.648, 9.904, 18.986], [-1.41, 13.03, 19.134]]}}], "notes_on_the_results": {"notes": ["in cells 1 and 2 the two interfaces together are rich in the semiconductor's anions, as the search could choose among a face's endings and add atoms; a real contact with fewer to draw on could have another barrier", "the search could add or remove atoms at the chemical potentials given, as if from a reservoir, and the interface energy includes what that gained; had the two crystals been their only source, with pure elements left over, the same cells would give 0.84 J/m², or less if those elements reacted in turn", "in cell 1 the thin contact has sheared, changed its structure or lost its order, as most atoms in its middle have left its crystal's sites, and the interface energy includes what that gained", "the calculated gap is 0.2 to 0.4 eV narrower than the measured one"]}, "run_times": ["structure search with the learned potential PET-MAD, 2 runs (107 to 143 atoms): 526 to 758 s each on 16 vCPUs (AMD EPYC).", "r²SCAN relaxation in our DFT code, 2 runs (107 to 143 atoms): 134 to 565 s each on 16 vCPUs (AMD EPYC, Intel Xeon).", "r²SCAN single point in our DFT code (107 atoms): 714 s on 16 vCPUs (AMD EPYC).", "r²SCAN single point in our DFT code (143 atoms): 303 s on 60 vCPUs (Intel Xeon)."]}